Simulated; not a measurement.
{"formula": "Pb2ZrTiO6", "space_group": "P4mm", "property": "point defect", "of": {"defect": "N on O's site", "site": ["O", "4d", 0.2584, 0.2584, 0.3537]}, "method": {"name": "r²SCAN supercell at one k-point, searched from several starting structures in PBEsol, corrected for its size, and set against HSE06's band edges", "program": "VASP 6.6.1, with our DFT code for the band edges and the permittivity, our DFT code for the search for higher spins, and pydefect 0.10.1 for the correction", "known_error": "Twenty-four acceptors' levels were 0.26 eV from measured ones on average, and mostly too deep; formation energies were 0.5 eV off for Schottky and Frenkel pairs, nearly all in halides, and a like calculation of neutral oxygen vacancies was 0.8 eV off."}, "notes": ["N₂ and O₂ are taken as no richer than at 1000 K and 1 bar, and all else is at 0 K.", "The remaining notes are on the crystal's structure and ground state.", "The gap in r²SCAN is typically 20 to 30% too narrow, by our tests.", "With spin–orbit coupling a gap in r²SCAN is usually too narrow, so it needn't be nearer the real one than the gap without."], "caution": "Some of these results are doubtful; see the notes after them.", "structure": {"cell": {"a": 5.646, "c": 4.324}, "sites": [["Pb", "2c", 0.5, 0, 0], ["Zr", "1a", 0, 0, 0.4384], ["Ti", "1b", 0.5, 0.5, 0.4486], ["O", "1a", 0, 0, 0.8948], ["O", "1b", 0.5, 0.5, 0.8516], ["O", "4d", 0.2584, 0.2584, 0.3537]], "relaxed_in": "r²SCAN", "starting_structure": "a calculated one from the Materials Project"}, "values": {"host_band_gap_eV": 3.47, "stable_charges": null, "transition_levels": [{"charges": "+3/+2", "above_valence_band_eV": null, "below_conduction_band_eV": null}, {"charges": "+2/+1", "above_valence_band_eV": null, "below_conduction_band_eV": null}, {"charges": "+1/-1", "above_valence_band_eV": null, "below_conduction_band_eV": null}], "formation_energy_with_fermi_level_at_valence_band_top_eV": {"+3": null, "+2": null, "+1": null, "0": 3.63, "-1": 4.44}, "formation_energy_with_fermi_level_in_mid_gap_eV": 2.7, "growth_for_these_energies": {"favours_the_defect": "most", "chemical_potentials_from_elements_at_0_K_eV": {"N": -1.03, "O": -2.5}, "in_equilibrium_with": ["the phases into which the crystal would decompose, in its place", "N₂ gas at 1000 K and 1 bar", "elemental Pb", "solid ZrO₂ from the Materials Project", "solid PbTiO₃ from the Materials Project"]}, "unpaired_electrons": {"+3": null, "+2": null, "+1": 0, "-1": 0}, "capture_of_a_carrier": {"charge_before": 0, "captures": "electron", "zero_phonon_line_eV": 2.66, "relaxation_energy_eV": null, "mean_phonon_energy_meV": null, "huang_rhys_factor": null, "classical_barrier_to_nonradiative_capture_eV": null, "emission_peak_if_radiative_eV": null, "emission_width_at_300_K_eV": null}}, "ground_state": {"method": "r²SCAN", "program": "our DFT code", "energy_above_hull_meV_per_atom": 21, "magnetic_order": "none"}, "notes_on_the_results": {"notes": ["Charges from +3 to −1 were calculated, in a supercell of 80 atoms whose images lie 11.3 Å apart. There, at one mean-value k-point, away from Γ, VASP relaxed 17 defect structures with PBEsol, and then, with r²SCAN, the best at each charge that the defect held. A relaxation stops, often at its first step in the second functional, once it is predicted to gain under 4 meV more in the first or 8 meV in the second, and that gain is counted. One that runs out of steps may have up to 50 meV left. The size correction (after Kumagai and Oba) uses a static permittivity of 20 to 161 by axis. Of three sites it is on the one that is lowest at a charge of −1, by 0.12 and 0.27 eV in PBEsol. Its other charges were started only there, and on another site its levels may differ.", "Aligned by the mean electrostatic potential, HSE06's valence-band top lies 0.41 eV below r²SCAN's, and its conduction-band bottom 0.27 eV above r²SCAN's, whose gap is 2.79 eV with the supercell's settings. These values leave out spin–orbit coupling, which narrows the ground state's gap by 0.18 eV. Unless it is said below, a deep level stays put while those edges move, so its depth changes by that edge's shift.", "At a charge of −1, it has 1 Ti at 1.93 Å and 1 Zr at 2.09 Å, where O had 1 Ti at 1.97 Å and 1 Zr at 2.10 Å. At a charge of +2, with one unpaired electron and 84% of the atoms' spin on one N and one O, it has 1 O at 1.36 Å and 1 Ti at 2.03 Å, where O had 1 Ti at 1.97 Å and 1 Zr at 2.10 Å (of which 1 Zr is now 2.36 Å away), and lies 0.7 Å off the site, and one O atom has moved 0.9 Å towards the defect's site. At a charge of +3, with two unpaired electrons and 82% of the atoms' spin on one N and one O, it has 1 O at 1.29 Å, where O had 1 Ti at 1.97 Å and 1 Zr at 2.10 Å (of which 1 Zr is now 2.93 Å away and 1 Ti is now 2.21 Å away), and lies 1.3 Å off the site.", "These energies put the crystal 21 meV per atom above its competing phases of other formulas, which is within the functional's error, so it is taken as level with them, which narrows the chemical potentials' range or fixes them.", "Where a closed shell's last filled and first empty orbitals lay close in energy and were at least partly localised, our DFT code relaxed it in r²SCAN both without spin and as a triplet. For the charge of +3, where they lay 0.74 eV apart, the triplet was then relaxed in VASP too, and there it lies 0.25 eV lower than the closed shell, and so takes its place. No state with opposed spins and no net moment was sought.", "At a charge of 0 the defect can capture an electron from the conduction-band bottom, which frees 2.66 eV. The energy that the atoms then give to phonons is too sensitive to the small forces that were left on the initial structure, so it isn't given, and nor is what follows from it. Any error in HSE06's gap passes into these energies. This capture is at the level (0/−1), 0.81 eV above the valence-band top and 2.66 eV below the conduction-band bottom. That isn't among the levels above, since the state at a charge of 0 misses being stable by 0.14 eV where it comes nearest. In that state, with one unpaired electron and 64% of the atoms' spin on one N, it has 1 Ti at 2.03 Å, 1 Zr at 2.19 Å and 1 Pb at 2.47 Å, where O had 1 Ti at 1.97 Å, 1 Zr at 2.10 Å and 1 Pb at 2.52 Å. The electron is taken from its band's edge, though by this method it first traps itself in this crystal, by 0.32 eV, which would lower the zero-phonon line by as much.", "The closed shell at a charge of +1 came out unstable beside a stable open one, from whose structure it wasn't started. So a lower form or spin of it may have been missed, and its energy and levels aren't settled.", "These numbers aren't settled, and are only for information. With the Fermi level at the valence-band top, the formation energy came out at 3.02 eV at a charge of +1.", "Its structure at a charge of +1 isn't described here, and may differ by bonds that are broken or made. Each charge's spin was chosen in PBEsol, unless a triplet was run as above, and at a k-point that splits degenerate levels, so a higher one may be the true one. Only the nearest neighbours are listed, so longer bonds may be left out. In such a compound of Pb and Ti, HSE06's gap may be too wide as well as too narrow, and the levels' depths err with it. The edges' error also passes into the formation energies of charged states, and of those with a shallow or localised carrier.", "With two or more holes, this defect may have a lower structure than the search found, since the atoms around it can then bond or move in more ways than were tried. So the values that this is likeliest to change aren't given, and the others are for the structures that were found."]}, "run_times": {"this_property": ["Our DFT code, r²SCAN single point (10 atoms, 72 k-points): 4 s on 4 vCPUs (AMD EPYC 9R45).", "Our DFT code, HSE06 single point with band energies (10 atoms, 64 k-points, bands at 2 k-points): 24 s on 16 vCPUs (Intel Xeon 6975P-C).", "Our DFT code, r²SCAN single point with band energies (10 atoms, 175 k-points, bands at 4 k-points): 6 s on 4 vCPUs (AMD EPYC).", "Our DFT code, r²SCAN DFPT Γ-point phonons, permittivity and Born charges with their ground state (10 atoms, 72 k-points, further k-points of its own for the field's response): 61 s on 4 vCPUs (Intel Xeon 6975P-C).", "Our DFT code, r²SCAN DFPT Γ-point phonons with their ground state (10 atoms, 250 k-points): 62 s on 4 vCPUs (Intel Xeon 6975P-C).", "pydefect, finite-size charge corrections, 22 runs: 2 to 4 s each on 4 vCPUs (AMD EPYC), summing to 58 s.", "Our DFT code, r²SCAN relaxation of a supercell's atoms, to compare its spins, 2 runs (80 atoms, 1 k-point): 2.3 min (4 steps) and 6.3 min (spin-polarised, 7 steps) on 4 vCPUs (Intel Xeon).", "Its runs, timed or not, include those on the perfect crystal, and any on an element, but not those behind its hull of competing phases."]}}